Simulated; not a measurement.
{"formula": "Sc4GaPSe2", "space_group": "P2/m", "property": "Bader charges", "method": {"name": "r²SCAN, with Bader's analysis of the density", "program": "our DFT code", "known_error": "In our tests on over 100 crystals, our DFT code's and VASP's mean charges of an element differed by 0.01 e in the median, and by about 0.3 e at most, in perchlorates, where our DFT code's match a calculation with all the electrons."}, "notes": ["Sites are numbered by element in the order of the structure's list, and are given only where an element's atoms differ by 0.05 e or more.", "A Bader charge is not an oxidation state: in a salt it's usually smaller, and in an alloy it also counts how the atoms share the space.", "Our own script averages the atoms' charges, and gives any maximum of the density on a bond between two like atoms of a non-metal or metalloid to those atoms.", "Electrons between the atoms, as in an electride, count as an atom's unless the density has a maximum there."], "structure": {"cell": {"a": 6.696, "b": 3.768, "c": 6.77, "beta": 108.61}, "sites": [["Sc", "2m", 0.2581, 0, 0.77], ["Sc", "2n", 0.2517, 0.5, 0.2414], ["Ga", "1a", 0, 0, 0], ["P", "1e", 0.5, 0.5, 0], ["Se", "1f", 0, 0.5, 0.5], ["Se", "1g", 0.5, 0, 0.5]], "relaxed_in": "r²SCAN", "starting_structure": "a calculated one from the Alexandria database"}, "values": {"mean_charges_e": {"Sc": 1.61, "Ga": -1.74, "P": -1.87, "Se": -1.42}, "charges_of_unlike_sites_e": {"Sc1": 1.64, "Sc2": 1.59}, "mean_basin_volumes_Å3": {"Sc": 11.4, "Ga": 29.1, "P": 28.4, "Se": 29.4}}, "ground_state": {"method": "r²SCAN", "program": "our DFT code", "energy_above_hull_meV_per_atom": 71, "magnetic_order": "none"}, "run_times": {"this_property": ["Our DFT code, r²SCAN single point with Bader charges (8 atoms, 560 k-points): 10 s on 16 vCPUs (AMD EPYC)."]}}